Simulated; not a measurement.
{"formula": "AgCuS", "space_group": "Cmcm", "property": "point defect", "of": {"defect": "interstitial H"}, "method": {"name": "r²SCAN supercell at one k-point, searched from several starting structures in PBEsol, corrected for its size, and set against HSE06's band edges", "program": "VASP 6.6.1, with our DFT code for the band edges and the permittivity, and pydefect 0.10.1 for the correction"}, "notes": ["Only its likeliest places were calculated, so a lower one may have been missed. Only the nearest neighbours are listed, so longer bonds may be left out.", "The remaining notes are on the crystal's structure and ground state.", "r²SCAN puts Cu's and Ag's filled d levels too high, so such a compound's gap is typically 0.6 to 1.1 eV too narrow, and can close."], "caution": "Some of these results are doubtful; see the notes after them.", "structure": {"cell": {"a": 3.93, "b": 6.767, "c": 8.273}, "sites": [["Ag", "4a", 0, 0, 0], ["Cu", "4c", 0, 0.4708, 0.25], ["S", "4c", 0, 0.8072, 0.25]], "relaxed_in": "r²SCAN", "starting_structure": "a measured one from the Crystallography Open Database"}, "values": {"stable_charges": null, "transition_levels": null, "formation_energy_with_fermi_level_at_valence_band_top_eV": null, "formation_energy_with_fermi_level_in_mid_gap_eV": null}, "ground_state": {"method": "r²SCAN", "program": "our DFT code", "energy_above_hull_meV_per_atom": 17, "magnetic_order": "none"}, "notes_on_the_results": {"notes": ["Charges from +1 to −1 were calculated, in a supercell of 48 atoms whose images lie 10.4 Å apart. There, at one mean-value k-point, away from Γ, VASP relaxed eleven defect structures with PBEsol, and then, with r²SCAN, the best at each charge that the defect held. A relaxation stops, often at its first step in the second functional, once it is predicted to gain under 4 meV more in the first or 8 meV in the second, and that gain is counted. One that runs out of steps may have up to 50 meV left. The size correction (after Kumagai and Oba) uses a static permittivity of 11.0 to 13.0 by axis, from our DFT code's perturbation theory with r²SCAN. That functional gives this crystal a direct gap of only 0.43 eV, so the permittivity is a rough one, from a coarse k-mesh that avoids the points of high symmetry.", "The band edges are HSE06's, by our DFT code, 1.0 eV apart. Aligned by the mean electrostatic potential, HSE06's valence-band top lies 0.65 eV below r²SCAN's, and its conduction-band bottom 0.04 eV below r²SCAN's, whose gap is 0.42 eV with the supercell's settings. Unless it is said below, a deep level stays put while those edges move, so its depth changes by that edge's shift.", "The defect's levels aren't settled, since at a charge of +1 the whole cell rearranged. Started from the same rearrangement, the perfect supercell gains nothing that matters in PBEsol, so the rearrangement is the defect's own, and reaches too far for this cell.", "The study goes on without counting those runs of the defect, so none of the numbers below is settled. As the Fermi level rises through the gap, the defect's charge goes from +1 to −1. (+1/−1) lies 0.17 eV above the valence-band top and 0.85 eV below the conduction-band bottom. It takes more than one electron at once (negative U), and there the charge 0 lies 0.13 eV higher by a hydrogen-like estimate.", "At a charge of +1, it has 1 S at 1.43 Å, and one Cu atom has moved 0.9 Å away from it. At a charge of −1, it has 2 Cu at 1.72 Å and 2 Ag at 2.11 Å.", "Formation energy, not settled: 1.44 eV with the Fermi level in mid-gap (1.60 eV at the valence-band top and 0.93 eV at the conduction-band bottom), under the conditions of growth that favour the defect most, with a chemical potential, counted from the element at 0 K, of −0.71 eV for H, in equilibrium with H₂ gas at 1000 K and 1 bar. Steam and other gaseous compounds are counted only as solids at 0 K, so in a crystal that hydrogen reduces easily the true energy is higher. From H₂ gas at 1000 K and 1 bar, whatever else that would form, H⁺ costs 1.60 eV with the Fermi level at the valence-band top.", "At a charge of +1 and −1 at least one starting structure didn't settle, or rearranged the whole cell, and is left out. (+1/−1) lies inside r²SCAN's own valence band, and is in the gap only if it really stays put while that edge moves to HSE06's.", "These further numbers aren't settled. Another state at a charge of +1 isn't counted, since the whole cell rearranged. If it is counted, then by r²SCAN's own states, at +1, 0 and −1, (+1/−1) lies 0.33 eV above the valence-band top. From H₂ gas at 1000 K and 1 bar, the state at a charge of +1 in which the whole cell rearranged costs 1.29 eV with the Fermi level at the valence-band top.", "Another form of this crystal is 1 meV per atom lower, so this one may be unstable to a distortion that this supercell can't hold.", "The remaining notes are on the crystal's structure and ground state.", "The crystal's relaxation began in space group Cmc2_1 with 6 atoms in the primitive cell, and ended within 0.03 Å of the higher symmetry of space group Cmcm."], "on_the_method": {"known_error": "This sort of defect wasn't checked systematically, but donors' levels deeper than 0.1 eV were 0.4 eV from measured ones on average, and anion vacancies' 0.6 eV; formation energies were 0.5 eV off for Schottky and Frenkel pairs, nearly all in halides, and a like calculation of neutral oxygen vacancies was 0.8 eV off."}}, "run_times": {"this_property": ["Our DFT code, r²SCAN single point, 2 runs (6 atoms): 13 s (108 k-points) and 27 s (384 k-points) on 4 vCPUs (Intel Xeon).", "Our DFT code, HSE06 single point with band energies (6 atoms, 144 k-points, bands at 4 k-points): 51 s on 16 vCPUs (Intel Xeon).", "Our DFT code, r²SCAN single point with band energies (6 atoms, 180 k-points, bands at 4 k-points): 16 s on 4 vCPUs (Intel Xeon).", "Our DFT code, r²SCAN DFPT permittivity and Born charges with their ground state (6 atoms, 108 k-points): 10 min on 4 vCPUs (Intel Xeon).", "Our DFT code, r²SCAN DFPT Γ-point phonons with their ground state (6 atoms, 108 k-points): 4.6 min on 16 vCPUs (Intel Xeon).", "pydefect, finite-size charge corrections, 12 runs: 2 to 3 s each on 4 vCPUs (AMD EPYC), summing to 31 s.", "Its runs, timed or not, include those on the perfect crystal, and any on an element, but not those behind its hull of competing phases."]}}